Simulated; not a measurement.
{"material": "amorphous Zr₆₀Ba₄₀ oxide", "nominal_atomic_percent": {"Ba": 15.38, "O": 61.54, "Zr": 23.08}, "how_its_cells_were_made": "The learned potential PET-MAD-S 1.6 cooled 6 melts of about 100 atoms (starting temperature 4200 to 4400 K) at 91 to 97 K/ps, with its pressure corrected to DFT's, to 45% of their starting temperature, and then to 300 K in a few ps. VASP, in r²SCAN+rVV10 without spin, then relaxed each glass's atoms and volume at 0 K. Springs kept the hot anions from pairing. So fast a quench leaves more disorder than a real glass has, and the composition may really crystallise or unmix.", "cell": "Number 2 of 6. One cell's values scatter about the glass's.", "atoms_in_the_cell": {"Ba": 16, "O": 62, "Zr": 23}, "structure": {"method": "A learned potential's quench, last relaxed in r²SCAN+rVV10 by our DFT code.", "cubic_cell_side_angstrom": 11.824, "positions_angstrom": {"Ba": [[5.12, 5.06, 7.96], [6.42, 7.67, 0.97], [4.33, 8.23, 5.76], [1.12, 9.9, 7.57], [8.39, 7.59, 6.18], [1.05, 5.49, 7.96], [2.69, 2.07, 9.17], [0.38, 2.05, 6.11], [10.22, 8.22, 10.94], [6.94, 11.19, 3.21], [7.43, 2.86, 5.13], [10.18, 1.01, 9.18], [8.97, 4.93, 9.2], [1.49, 11.71, 3.25], [3.63, 2.58, 1.25], [2.43, 8.4, 2.41]], "O": [[8.65, 7.43, 8.81], [0.93, 6.56, 3.12], [6.36, 6.23, 10.37], [0.54, 11.58, 0.82], [8.35, 4.89, 6.5], [11.2, 8.87, 4.52], [3.13, 4.09, 3.49], [5.16, 1.69, 5.15], [0.78, 0.29, 9.35], [5.04, 4.89, 1.25], [0.97, 9.11, 10.38], [8.15, 0.93, 10.6], [6.31, 2.38, 11.73], [8.24, 0.4, 1.27], [2.97, 9.85, 0.39], [2.98, 10.39, 9.63], [10.56, 0.13, 3.3], [11.8, 11.42, 5.88], [2.92, 3.65, 6.98], [1.76, 7.62, 6.09], [6.03, 7.31, 7.47], [9.01, 6.98, 1.45], [1.62, 4.49, 1.0], [10.86, 6.58, 6.59], [4.33, 0.36, 2.1], [10.46, 1.61, 1.01], [9.97, 3.08, 10.84], [3.7, 10.49, 7.12], [0.68, 2.47, 3.32], [8.78, 9.75, 1.51], [6.65, 3.57, 9.4], [7.65, 8.96, 10.89], [3.47, 10.34, 4.29], [5.15, 4.53, 5.2], [3.01, 0.69, 11.36], [5.81, 11.55, 10.63], [2.64, 1.23, 5.29], [10.93, 4.28, 1.99], [8.53, 0.27, 5.23], [9.86, 10.87, 11.12], [4.93, 0.87, 8.45], [8.61, 2.97, 2.48], [7.09, 5.37, 3.21], [0.45, 4.85, 5.04], [9.86, 6.27, 3.93], [8.68, 9.35, 4.15], [3.12, 7.09, 0.3], [4.12, 4.05, 10.61], [10.89, 3.78, 7.56], [4.87, 8.77, 9.97], [7.7, 1.14, 7.95], [1.28, 4.03, 10.29], [4.65, 7.19, 3.35], [6.05, 10.78, 5.67], [6.08, 10.18, 1.02], [6.67, 9.99, 8.29], [2.7, 6.58, 9.59], [8.01, 4.47, 0.41], [11.02, 5.74, 10.9], [11.29, 9.34, 1.81], [10.07, 3.0, 4.8], [9.32, 10.21, 6.91]], "Zr": [[11.53, 4.11, 11.65], [10.5, 2.19, 2.94], [1.45, 11.11, 10.95], [10.37, 11.22, 1.22], [4.43, 11.22, 0.43], [8.5, 2.31, 0.42], [3.68, 3.07, 5.25], [0.21, 7.08, 4.99], [10.11, 10.73, 5.08], [6.5, 1.57, 9.6], [6.82, 7.99, 9.24], [8.93, 5.2, 2.38], [5.08, 5.33, 3.29], [4.18, 11.66, 5.53], [2.72, 5.3, 11.21], [2.95, 8.41, 10.56], [4.81, 10.66, 8.87], [7.71, 10.83, 11.59], [6.15, 4.42, 11.37], [1.03, 4.55, 3.04], [10.21, 4.7, 5.93], [9.81, 8.41, 2.75], [7.61, 11.27, 6.88]]}}, "density": {"method": "The volume that VASP's r²SCAN+rVV10 gave after the learned potential's quench.", "known_error": "It was 4% from the measured density (root mean square) in 45 oxide glasses and dense films.", "g_per_cm3": 5.31}, "thermal_conductivity": {"method": "Calculated by the harmonic theory of Allen and Feldman, in r²SCAN+rVV10 without spin, by our plane-wave PAW DFT code. That relaxed the cell's atoms again at its volume, to 0.003 eV/Å, and found its force constants by perturbation theory, at 500 eV and Γ. They were interpolated to 4×4×4 wavevectors, with the long-ranged forces of the Born charges. A mode's diffusivity sums its couplings to the others by the heat flux, and we gave that sum's delta function a Gaussian's standard deviation of 0.92 meV, which is four spacings of the lower half of the modes. The modes have Bose–Einstein statistics, and the structure is frozen at every temperature. Anharmonicity, the long free paths of sound waves, any electrons' heat and a film's interfaces are left out.", "known_error": "It usually reads low, and it failed its check on films. For about 55 bulk oxide glasses at room temperature, it gave a median 0.8 of the measured value, and 0.65 to 1.1 for eight in ten. About a quarter of those were measured as diffusivities, which we multiplied by our own heat capacities. For 19 oxide and nitride films the median was 0.8 too, but that range was 0.5 to 1.6, and it predicted the changes between one laboratory's films no better than assuming none. In–Zn and In–Ga–Zn oxides read 0.45 to 0.75, and no oxide of Hf or Zr could be checked. Other temperatures are nearly unchecked, and the cold values can be much lower still, as Si₃N₄'s was at 100 K.", "at_300_k_w_per_m_k": 0.622, "along_x_y_and_z_at_300_k_w_per_m_k": [0.623, 0.665, 0.579], "by_temperature_w_per_m_k": {"100 K": 0.341, "150 K": 0.452, "200 K": 0.531, "250 K": 0.585, "300 K": 0.622, "400 K": 0.667, "500 K": 0.692, "600 K": 0.706}}, "dielectric_response": {"method": "Perturbation theory in r²SCAN+rVV10 by our DFT code, on a shifted 2×2×2 mesh, with the ions' part from the harmonic modes at Γ. One soft mode can dominate that part in a cell.", "known_error": "These weren't themselves checked against measurements. In 356 oxide cells both constants were a median 2% above those of a method in VASP, whose static constant erred by about 25% against measured oxides. That one was 1.6 to 1.8 times too high for five of nine films with much La or Zr, and only 0.4 to 0.6 of the four highest measured constants, those of Nb₂O₅, SrTa₂O₆, LaLuO₃ and a bismuth borate.", "electronic_dielectric_constant": 3.89, "static_dielectric_constant": 17.7, "mean_born_charges_e": {"Ba": 2.76, "O": -2.45, "Zr": 4.67}}, "run_times": ["r²SCAN+rVV10 relaxation, perturbation theory with a field and Allen–Feldman sums in our DFT code (101 atoms): 741 s on 16 vCPUs (AMD EPYC)."]}